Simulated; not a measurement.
{"formula": "ErVO4", "space_group": "I4_1/a", "property": "lattice thermal conductivity", "of": {"temperature_K": 300}, "method": {"name": "the phonons' Boltzmann equation with three-phonon, four-phonon and isotope scattering, and wave-like tunnelling between branches, on forces from r²SCAN", "program": "Our DFT code, phono3py 4.13 and FourPhonon 1.3, with our own scripts for the force constants", "known_error": "In our test of r²SCAN near 300 K on 44 crystals that are bonded in three dimensions, it lay typically 13% above single crystals' measured values and 50% above polycrystals', and one in ten was off by a factor of 2."}, "notes": ["The conductivity is a mean over directions, for the perfect lattice as it is at 0 K, whether or not that survives to this temperature.", "The force constants were fitted to the forces in 118 randomly displaced supercells, with Born charges found by perturbation theory in our DFT code with r²SCAN.", "The strongest bonds set the cubic forces' share, which says little of a loosely held atom.", "The carriers' medians are weighted by the heat that each mode carries, and that of the free path needn't be the product of the other two. These medians follow whichever modes still carry the heat, so more scattering can raise them.", "Branches are counted from the lowest at each wavevector.", "The phonons' mesh has 810 wavevectors, and a listed mode's share of the heat is that of all its equivalent wavevectors together. The modes nearest Γ also stand for the longer waves that the mesh misses, so their shares, and those of the lowest frequencies, depend on the mesh.", "Tunnelling between branches is in the conductivity, and is left out of the shares of the heat and of the medians.", "The 4f levels of Er, which scatter phonons and hold heat in a real crystal, are left out.", "Wavevectors q are in the reciprocal axes of the conventional cell.", "Our tests of these vibrations against measurement had no crystal with a partly filled 4f shell in the core.", "The remaining notes are on the crystal's structure and ground state.", "The measured crystal that matches it was made under high pressure, and may be only metastable at normal pressure.", "A real form can lie above another if it is made at high pressure or temperature. DFT can also misrank two forms, as r²SCAN puts rutile above anatase, and hcp Co above bcc.", "Er is calculated as trivalent, with its 4f electrons held in the core, so their moment and levels are left out. Its PAW file is pslibrary's, regenerated with an added f projector that was set by agreement with VASP.", "The gap in r²SCAN is usually too narrow, but the 4f levels that are left out, above all Pr's and Tb's, can really lie inside a wide gap, and make the real one narrower still."], "values": {"conductivity_W_per_m_K": 6.6, "conductivity_by_axis_W_per_m_K": {"a": 7.0, "b": 7.0, "c": 5.7}, "isotopically_pure_conductivity_W_per_m_K": 6.6, "conductivity_in_100_nm_grains_W_per_m_K": 4.5, "conductivity_by_axis_within_one_100_nm_grain_W_per_m_K": {"a": 4.7, "b": 4.7, "c": 4.0}, "frequency_below_which_heat_is_carried_in_100_nm_grains_cm-1": {"50%": 82, "90%": 297}, "percent_of_heat_by_the_lowest_three_branches_in_100_nm_grains": 64, "lattice_thermal_diffusivity_mm2_per_s": 2.5, "isochoric_heat_capacity_MJ_per_m3_K": 2.67, "heat_carriers": {"median_free_path_nm": 35, "median_speed_km_per_s": 3.0, "median_lifetime_ps": 9.8, "percent_of_heat_capacity_that_carries_half_the_heat": 0.92}, "frequency_below_which_heat_is_carried_cm-1": {"50%": 63, "90%": 243}, "percent_of_heat_by_frequency_cm-1": {"0 to 50": 38, "50 to 100": 35, "100 to 150": 10, "150 to 200": 4, "200 to 250": 4, "250 to 300": 3, "300 to 350": 2, "over 350": 5}, "percent_of_heat_by_branch": {"1": 26, "2": 28, "3": 22, "4": 2, "5": 2, "6": 2, "7 to 36": 17}, "modes_that_carry_the_most_heat": [{"branch": 3, "at": "q = (1/9, 0, 0)", "equivalent_wavevectors": 4, "frequency_cm-1": 47, "speed_km_per_s": 6.3, "lifetime_ps": 31, "percent_of_heat": 5.9}, {"branch": 2, "at": "q = (1/9, 0, 0)", "equivalent_wavevectors": 4, "frequency_cm-1": 24, "speed_km_per_s": 4.1, "lifetime_ps": 58, "percent_of_heat": 4.6}, {"branch": 3, "at": "q = (1/9, 0, 1/5)", "equivalent_wavevectors": 8, "frequency_cm-1": 57, "speed_km_per_s": 5.8, "lifetime_ps": 13, "percent_of_heat": 3.3}, {"branch": 1, "at": "q = (1/9, 0, 1/5)", "equivalent_wavevectors": 8, "frequency_cm-1": 29, "speed_km_per_s": 3.1, "lifetime_ps": 45, "percent_of_heat": 3.2}, {"branch": 2, "at": "q = (1/9, 1/9, 0)", "equivalent_wavevectors": 4, "frequency_cm-1": 32, "speed_km_per_s": 3.8, "lifetime_ps": 52, "percent_of_heat": 3.0}, {"branch": 2, "at": "q = (1/9, 0, 1/5)", "equivalent_wavevectors": 8, "frequency_cm-1": 32, "speed_km_per_s": 3.4, "lifetime_ps": 34, "percent_of_heat": 3.0}, {"branch": 3, "at": "q = (0, 0, 1/5)", "equivalent_wavevectors": 2, "frequency_cm-1": 35, "speed_km_per_s": 5.8, "lifetime_ps": 45, "percent_of_heat": 2.7}, {"branch": 1, "at": "q = (1/9, 1/9, 1/5)", "equivalent_wavevectors": 8, "frequency_cm-1": 35, "speed_km_per_s": 2.9, "lifetime_ps": 33, "percent_of_heat": 2.0}], "heat_capacity_weighted_anharmonic_linewidth_percent_of_frequency": 1.7, "cubic_forces_at_classical_thermal_displacements_percent_of_harmonic": 14, "four_phonon_percent_of_heat_carrying_phonons_scattering": 3, "tunnelling_percent_of_conductivity": 5}, "structure": {"origin_choice": 2, "cell": {"a": 4.989, "c": 11.062}, "sites": [["Er", "4a", 0, 0.25, 0.125], ["V", "4b", 0, 0.25, 0.625], ["O", "16f", 0.1478, 0.0052, 0.294]], "relaxed_in": "r²SCAN", "starting_structure": "a measured one from the Crystallography Open Database"}, "ground_state": {"method": "r²SCAN", "program": "our DFT code", "energy_above_hull_meV_per_atom": 22, "magnetic_order_without_4f_moments": "none"}, "notes_on_the_results": {"notes": ["The conductivity would be 3% higher without four-phonon scattering, and unchanged in the relaxation-time approximation.", "Our own correction for the longest sound waves, which phono3py's mesh samples poorly, gives 14% of the conductivity.", "The grains' walls are taken to scatter every phonon. The conductivity in grains includes 0.35 W/(m K) of tunnelling, which was calculated again with the walls' scattering added to the modes' widths. The values by axis within one grain include tunnelling.", "Tunnelling isn't calculated again for the mean values without four-phonon scattering and with one isotope of each element, but is held at 0.35 W/(m K).", "By the fitted force constants, the lowest optical mode at Γ is 117 cm⁻¹, moving the atoms mostly perpendicular to c, with 96% of its kinetic energy on Er; and the lowest mode of the waves that double the cell, at the zone-boundary point q = (0, 0, 1), is 76 cm⁻¹, moving the atoms mostly perpendicular to c, with 73% of its kinetic energy on Er, 14% on V and 13% on O. A mode can be low because its atoms are heavy, so these shares needn't show which atom is held most loosely.", "A separate calculation of its harmonic spectrum, by frozen waves, found no imaginary mode at its own wavevectors.", "The remaining notes are on the crystal's structure and ground state.", "The crystal lies 22 meV per atom above another structure of this formula, a measured one (COD 1527109) in space group I4_1/amd."]}, "run_times": {"this_property": ["Drawing of randomly displaced supercells: 2 s on 4 vCPUs (Intel Xeon).", "Our DFT code, r²SCAN single point, 24 runs (60 atoms): from 7 s to 13 s (both of those: 2×2×2 k-mesh) on 16 vCPUs (AMD EPYC), summing to 4.0 min.", "Our DFT code, r²SCAN single point, 98 runs: from 6 s (48 atoms, 4 k-points) to 28 s (60 atoms, 6 k-points) on 4 vCPUs (AMD EPYC), summing to 26 min.", "Our DFT code, r²SCAN DFPT permittivity and Born charges with their ground state (12 atoms, 75 k-points): 25 s on 16 vCPUs (AMD EPYC).", "phono3py and FourPhonon, phonon Boltzmann transport with three-phonon scattering and randomly sampled four-phonon processes, after a fit of force constants to given forces (12 atoms, 810 three-phonon q-points): 3.7 min on 16 vCPUs (Intel Xeon).", "Together these used 3.9 vCPU-hours."]}}